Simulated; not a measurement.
{"property": "formation energy of a vacancy, by several methods", "host": "HfZrO4", "host_structure": "ordered ferroelectric", "defect": "neutral vacancy of O, on that one of its 4 unlike sites whose bonds in r²SCAN's perfect crystal are about Zr 2.13, Hf 2.13, Hf 2.25, Zr 2.26 Å", "charge": 0, "unpaired_electrons": 0, "definition": "The energy to take one atom of O out of the crystal and into half a free O₂ molecule in its triplet, which each method calculates in a box of 11 Å at Γ, with no empirical correction. The vacancy was relaxed from one slightly shaken start, and no other form or spin was sought. The neutral state needn't be the stable one.", "in_every_method": "The structures are r²SCAN's, in fixed supercells on the host's r²SCAN lattice, and the other methods' values are at those. A method shares the doubts of those that it builds on. There is no zero-point, thermal or spin–orbit term, and the two functionals have no added dispersion term. The values are for supercells with no spin polarisation, and a state with opposite moments on two parts of the defect can be lower.", "check_against_measurements": "The measured energies are few and unsure, and were converted to these references. Those of O vacancies are in MgO, SrO, BaO, Cu₂O and ThO₂, where ThO₂'s is of an ionised vacancy, and the methods agree far better with each other than with MgO's, BaO's and ThO₂'s. Those of F centres are in CsCl, CsBr and CsI.", "methods": [{"method": "r²SCAN", "program": "dft", "how": "Plane-wave PAW DFT at 520 eV, in 240 sites. The structures were relaxed with Γ alone, and the value is from single points with one mean-value k-point.", "known_error": "It missed 5 measured O vacancies by 0.98 eV on average (at worst 1.89 too low), and 3 F centres by 0.27.", "formation_energy_eV": 6.44}, {"method": "HSE06", "program": "dft", "how": "r²SCAN's value, plus the change from r²SCAN to HSE06 in self-consistent single points, in 96 sites at 520 eV with 2×2×2 k-points.", "known_error": "It missed 5 measured O vacancies by 1.25 eV on average (at worst 2.31 too low), and 3 F centres by 0.53.", "formation_energy_eV": 6.21}, {"method": "RPA+ on r²SCAN's orbitals", "program": "dft", "how": "r²SCAN's value, plus the change from r²SCAN to exact exchange with random-phase correlation and a local short-range correction, evaluated once on r²SCAN's orbitals. That is for the whole cell of 96 sites at 500 eV, without the cores' correlation, at the one k-point (½, ½, 0).", "known_error": "It missed 5 measured O vacancies by 0.90 eV on average (at worst 1.82 too low), and 3 F centres by 0.13.", "formation_energy_eV": 6.5, "each_run_with_its_scf": ["39.3 minutes on 32 vCPUs, with 33 GiB", "40.3 minutes on 32 vCPUs, with 30 GiB", "0.5 minutes on 32 vCPUs, with 3 GiB"]}, {"method": "RPA+ on HSE06's orbitals", "program": "dft", "how": "HSE06's value, plus the change from HSE06 to exact exchange with random-phase correlation and a local short-range correction, evaluated once on HSE06's orbitals. That is for the whole cell of 96 sites at 500 eV, without the cores' correlation, at the one k-point (½, ½, 0).", "known_error": "It missed 5 measured O vacancies by 0.86 eV on average (at worst 1.76 too low), and 3 F centres by 0.12.", "formation_energy_eV": 6.58, "each_run_with_its_scf": ["58.2 minutes on 60 vCPUs, with 48 GiB", "52.9 minutes on 60 vCPUs, with 45 GiB", "1.1 minutes on 32 vCPUs, with 3 GiB"]}, {"method": "CCSD(T) embedded in RPA+", "program": "dft", "how": "The value in RPA+ on HSE06's orbitals, plus the change when coupled cluster with singles, doubles and perturbative triples replaces it for 68 electrons on and around 1 O, 2 Zr and 2 Hf in the perfect crystal, and for the same region with its defect, in the same cell and at the same k-point. It keeps about 8 to 11 virtual natural orbitals for each occupied one, with an MP2 correction for more. The rest of the crystal stays in RPA+. The molecule is wholly in CCSD(T).", "known_error": "It missed 5 measured O vacancies by 0.84 eV on average (at worst 1.71 too low), and 3 F centres by 0.05. More virtual orbitals raised MgO's by 0.03 eV, but a Schottky pair's in NaCl by 0.27. No larger region was tried, and it could move a value by tenths of an eV.", "formation_energy_eV": 6.84, "each_run_with_its_scf_and_rpa": ["156.8 minutes on 60 vCPUs, with 55 GiB", "129.4 minutes on 60 vCPUs, with 50 GiB", "1.1 minutes on 32 vCPUs, with 3 GiB", "3.3 minutes on 32 vCPUs, with 8 GiB"]}], "warnings_in_those_runs": {"correlation_precision": "With these settings, the correlated method runs partly below double precision."}, "structures": {"about": "r²SCAN's places in the smaller cell, in Å, of the atoms near the change, in the perfect crystal and then with each defect. A star marks CCSD(T)'s region.", "unit_cell_ang": [[0.0, -5.051, 0.0], [-5.079, 0.0, 0.0], [0.016, 0.0, -5.266]], "supercell_ang": [[0.032, 0.0, -10.531], [0.016, -10.103, -5.266], [-10.141, 0.0, -5.266]], "atoms": ["O* 0.00 0.00 0.00 → absent", "Zr* -1.28 0.99 -1.38 → -1.27 0.97 -1.35", "Hf* 1.26 -1.36 -1.05 → 1.22 -1.36 -1.07", "Zr* -1.28 -1.37 1.25 → -1.26 -1.38 1.24", "Hf* 1.25 0.99 1.58 → 1.28 1.02 1.62", "O 2.52 0.00 0.20 → 2.43 0.01 0.19", "O -2.56 0.00 0.20 → -2.47 0.03 0.20", "O 0.55 -2.38 0.69 → 0.57 -2.35 0.68", "O -0.01 -0.38 2.63 → -0.01 -0.34 2.58", "O 0.01 -0.38 -2.63 → 0.01 -0.39 -2.62", "O 0.55 2.67 0.69 → 0.51 2.63 0.67", "O 0.56 2.00 -1.94 → 0.58 1.97 -1.92", "O -2.00 -2.35 -0.54 → -2.02 -2.38 -0.54"]}, "run_times": ["r²SCAN relaxation of the crystal, in the DFT code (12 atoms): 40 s on 16 vCPUs (AMD EPYC).", "r²SCAN relaxation, in the DFT code, 3 runs (2 to 239 atoms): 8 to 63 s each on 16 vCPUs (AMD EPYC).", "r²SCAN single point, in the DFT code, 5 runs (2 to 240 atoms): 11 to 73 s each on 16 vCPUs (AMD EPYC).", "HSE06 single point, in the DFT code, 3 runs (2 to 96 atoms): 15 to 251 s each on 16 vCPUs (AMD EPYC).", "RPA+ single point on r²SCAN's orbitals, in the DFT code, 2 runs (95 to 96 atoms): 2,359 to 2,420 s each on 32 vCPUs (AMD EPYC).", "RPA+ single point, in the DFT code, 2 runs (2 atoms): 34 to 67 s each on 32 vCPUs (Intel Xeon).", "RPA+ single point on HSE06's orbitals, in the DFT code, with no result, 2 runs (95 to 96 atoms): 969 to 1,058 s each on 32 vCPUs (AMD EPYC).", "RPA+ single point on HSE06's orbitals, in the DFT code, 2 runs (95 to 96 atoms): 3,176 to 3,494 s each on 60 vCPUs (Intel Xeon).", "CCSD(T) within RPA+ single point on HSE06's orbitals, in the DFT code, with no result, 2 runs (95 to 96 atoms): 996 to 1,040 s each on 32 vCPUs (AMD EPYC).", "CCSD(T) within RPA+ single point on HSE06's orbitals, in the DFT code, 2 runs (95 to 96 atoms): 7,768 to 9,409 s each on 60 vCPUs (Intel Xeon).", "CCSD(T) within RPA+ single point, in the DFT code (2 atoms): 201 s on 32 vCPUs (Intel Xeon)."]}